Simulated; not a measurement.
{"formula": "RbTlCaF4", "space_group": "I4mm", "property": "refractive index and optical absorption", "method": {"name": "r²SCAN by independent particles, moved to HSE06's gap, without excitons, local fields, phonons or spin–orbit coupling", "program": "dft", "known_error": "In our tests on 54 crystals with direct gaps over 1.2 eV, it missed the refractive index measured below the gap by 3% on average, while Abbe numbers were about a quarter too high, and absorption near the edge was often only half the measured."}, "notes": ["If p, d or f levels of Tl form a band edge, spin–orbit coupling mixes them, which can shrink the spread between polarisations.", "The onsets share the error of HSE06's gap. In our tests on ten halides of Tl or Pb, HSE06 without spin–orbit coupling missed the measured gap by 0.3 eV on average, either way.", "In our tests on five halides of Tl or Pb, HSE06's gap with the coupling was 0.4 to 1.0 eV narrower than the measured one.", "Coordinates of k are in the reciprocal axes of the conventional cell.", "The remaining notes are on the crystal's structure and ground state.", "Without spin–orbit coupling, the gap in r²SCAN of a halide of Tl or Pb is typically about 10% too narrow.", "With spin–orbit coupling a gap in r²SCAN is usually too narrow, so it needn't be nearer the real one than the gap without."], "caution": "Some of these results are doubtful; see the notes after them.", "structure": {"cell": {"a": 4.415, "c": 13.915}, "sites": [["Rb", "2a", 0, 0, 0], ["Tl", "2a", 0, 0, 0.2995], ["Ca", "2a", 0, 0, 0.6461], ["F", "2a", 0, 0, 0.4819], ["F", "2a", 0, 0, 0.8064], ["F", "4b", 0, 0.5, 0.1405]], "relaxed_in": "r²SCAN", "starting_structure": "a calculated one from the Alexandria database"}, "values": {"refractive_index_at_long_wavelengths": 1.6, "electronic_permittivity": 2.57, "refractive_index_at_589_nm": 1.63, "refractive_index_at_589_nm_by_polarisation": {"across c": 1.63, "along c": 1.62}, "birefringence_at_long_wavelengths": 0.001, "birefringence_at_589_nm": 0.003, "abbe_number": 38, "onset_of_direct_absorption_at_1_per_μm_eV": 5.48, "onset_above_band_gap_eV": 0.0, "onset_of_direct_absorption_at_10_per_μm_eV": 5.5, "direct_absorption_at_589_nm_per_μm": 0, "efficiency_of_an_ideal_solar_cell_0.5_μm_thick_by_direct_absorption_percent": 0.0}, "ground_state": {"method": "r²SCAN", "program": "dft", "energy_above_hull_meV_per_atom": 42, "magnetic_order": "none"}, "notes_on_the_results": {"notes": ["Every transition is moved up by 0.80 eV, which makes the least direct gap 5.48 eV, as in HSE06. That is also its band gap.", "The transition across r²SCAN's least direct gap, at the zone-boundary point k = (0.5, 0, 0.5), is allowed: its Kane energy 2|p|²/m is 2.52 eV, as a mean over polarisations (3.7 across c and 0.07 along c).", "Some polarisation reaches 1 per μm at 5.48 eV, and at 6.47 eV all of them do, a spread of 0.98 eV. By axis, it is first reached at 5.48 eV across c and 6.47 eV along c.", "Up to 12 eV, the mean ε₂, smoothed by 0.1 eV, has peaks of 3.2 at 7.5 eV, 2.8 at 8.0 eV and 1.8 at 9.4 eV.", "Spin–orbit coupling, which is left out, narrows the least direct gap by 0.24 eV, and may move the onsets by as much."]}, "run_times": {"this_property": ["HSE06 single point with band energies (7 atoms, 75 k-points, bands at 1 k-point): 8 s on 16 vCPUs (Intel Xeon).", "r²SCAN single point with independent-particle optics (7 atoms, 147 k-points, 62 bands, k·p interpolation between the k-points): 16 s on 4 vCPUs (AMD EPYC).", "r²SCAN single point with independent-particle optics (7 atoms, 147 k-points, 1 k-point for the optics, 22 empty bands): 6 s on 4 vCPUs (AMD EPYC).", "Together these used 3.6 vCPU-minutes."]}}